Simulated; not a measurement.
{"formula": "LiGdPo2", "space_group": "R-3m", "property": "Mössbauer parameters", "of": {"nucleus": "155Gd"}, "method": {"name": "r²SCAN+rVV10", "program": "dft", "known_error": "In our tests its isomer shifts missed 17 measured ones by 0.02 mm/s on average, of a range of 0.7."}, "notes": ["The parameters are for atoms at rest. Velocities are for the γ ray of 86.5 keV. The coupling is eQVzz, for the ground level's tabulated quadrupole moment Q of +1270 mb (Stone, IAEA, INDC(NDS)-0833, 2021).", "The isomer shift is against a source in SmPd₃, from the density at the nucleus by a straight line that is fitted to the measured shifts of 17 sites. Thirteen of those sites are in closely related silicides, and none is in an oxide. In our tests on three metals, Vzz was 0.4 to 1.6 times the measured one.", "Spin–orbit coupling is left out, which can move the gradients at and beside Gd and Po. In our tests it moved some heavy elements' by next to nothing, and Bi's in Bi₂Se₃ by over half.", "The gradients are those of the magnetic state, whose order, uneven filling of the orbitals or slight distortion can give a site a gradient or an asymmetry that the structure's symmetry forbids.", "The remaining notes are on the crystal's structure and ground state.", "Nearly all the compounds of Po from which the hull is built are copies of like elements' compounds, so a missing competing phase is likelier than usual.", "The ground state's two gaps alone don't show whether spin–orbit coupling has inverted the bands.", "Without spin–orbit coupling, the gap in r²SCAN+rVV10 of a compound of Pb, Bi or Po can be far wider than the real one, as it is in PbTe and Bi₂Te₃.", "With spin–orbit coupling a gap in r²SCAN+rVV10 is usually too narrow, unless the bands are inverted, so it needn't be nearer the real one than the gap without.", "r²SCAN+rVV10 can choose the wrong magnetic order, or give one to a crystal that really has none."], "structure": {"cell": {"a": 4.455, "c": 21.618}, "sites": [["Li", "3a", 0, 0, 0], ["Gd", "3b", 0, 0, 0.5], ["Po", "6c", 0, 0, 0.2532]], "relaxed_in": "r²SCAN+rVV10", "starting_structure": "a guess, made by putting other elements into another crystal's structure, with its cell estimated from like compounds, by learned potentials and a fit to DFT's volumes"}, "values": {"sites": {"Gd": {"isomer_shift_mm_per_s": 0.53, "quadrupole_coupling_mm_per_s": -0.26, "Vzz_1e21_V_per_m2": -0.6, "asymmetry": 0.13, "Vzz_axis": "along c"}}}, "ground_state": {"method": "r²SCAN+rVV10", "program": "dft", "energy_above_hull_meV_per_atom": 0, "magnetic_order": "antiferromagnetic"}, "notes_on_the_results": {"notes": ["No hyperfine field is given, since in our tests at Eu and Gd its contact part was 3 to 8 times the whole measured field."]}, "run_times": {"this_property": ["r²SCAN+rVV10 single point with electric field gradients (8 atoms, 196 k-points, spin-polarised): 25 s on 16 vCPUs (Intel Xeon)."]}}